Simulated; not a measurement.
{"formula": "GdTiO3", "space_group": "Pnma", "property": "core-level shift in X-ray photoemission", "of": {"line": "Ti 2p", "reference": "titanium, in space group 194"}, "method": {"name": "r²SCAN without a U or spin–orbit coupling, with a core electron taken out of one atom in a supercell of 80 atoms, and the valence electrons relaxed (ΔSCF). Our own script subtracts the reference crystal's result", "program": "VASP 6.6.1, with our DFT code and pydefect 0.10.1 for a charged supercell's images", "known_error": "Our only tests on magnets were ten lines of Fe, Co, Ni, NiO, Co₃Sn₂S₂, CuBi₂O₄ and VN (to which r²SCAN gives moments), of which divalent Cu's lay 1.5 eV below the measured one, and the others from 0.7 below to 0.4 above, while in ionic oxides without moments most lines were about 1 eV too high."}, "notes": ["The hole leaves the supercell charged. The screening part includes a correction of +0.36 eV for its periodic images, with the electrons' permittivity of 5.8 to 6.0 that our DFT code gives in PBEsol+U.", "Counted from the valence band's top, as the known error's measurements of such crystals are too, a shift tells as much of that top as of the atom's charge. Counted from the Fermi level, as most spectra are, the line would lie higher by up to that top's real distance from the conduction band. The top is r²SCAN's, whose error differs between kinds of state, so a small shift between two crystals with unlike tops may be the functional's.", "The f states of Gd are treated as ordinary bands, without spin–orbit coupling or a correction for their correlation. If they lie at the valence band's top, the energy, which is counted from there, is less sure than usual.", "A positive shift is a higher binding energy than the reference's. The initial-state part is from the level's depth in the ground state, and the screening part is positive where the hole is screened less well than in the reference. Satellites, vibrations and surfaces are left out.", "The level's depth is from the crystal's own cell, and the screening part from two runs of the supercell with the same settings, with the hole and without. There the hole's atom is a species of its own, and the others may have softer PAW files.", "The reference was calculated at its measured structure.", "The remaining notes are on the crystal's structure and ground state.", "In our tests on oxides, the gap in r²SCAN with a U missed measured ones by 0.5 eV on average, and was about as often too wide as too narrow.", "r²SCAN+U can choose the wrong magnetic order, or give one to a crystal that really has none."], "caution": "Some of these results are doubtful; see the notes after them.", "values": {"binding_energy_shift_eV": null, "counted_from": "the valence band's top", "reference_counted_from": "the Fermi level"}, "structure": {"cell": {"a": 5.747, "b": 7.658, "c": 5.39}, "sites": [["Gd", "4c", 0.0733, 0.25, 0.4778], ["Ti", "4a", 0, 0, 0], ["O", "4c", 0.4643, 0.25, 0.6157], ["O", "8d", 0.1921, 0.5551, 0.6933]], "relaxed_in": "r²SCAN+U (U = 1.4 eV on Ti)", "starting_structure": "a calculated one from the Materials Project"}, "ground_state": {"method": "r²SCAN+U", "program": "our DFT code", "energy_above_hull_meV_per_atom": 0, "magnetic_order": "ferrimagnetic"}, "notes_on_the_results": {"notes": ["Without any hole, VASP's electrons ended with other moments, and so not in the crystal's own state. These numbers are that other state's, and aren't counted as this crystal's values.", "These are the figures that aren't counted. Ti: 454.43 eV, which is 0.63 higher than in titanium: +1.07 from the level's depth in the ground state, and −0.44 from the screening of the hole.", "The spins were started in the crystal's ferrimagnetic order, but without its U. The reference, titanium, is calculated with no moments allowed, so any shift includes what the moments themselves do. The calculated moment on Ti, if it is real, would split the line into a multiplet. That is left out, since the level is averaged over both spins, so a spectrum's tallest peak may lie elsewhere. The hole changes its atom's valence moment from 0.6 to 1.9 μB. A real line then has satellites, and this is the energy of its best screened part.", "In r²SCAN, whose gaps are usually too narrow, the hole pulls an empty level down to the valence band, and 0.4 electrons fall into it. That makes the energy less sure than usual. If a real hole does so too, its line has satellites, and this is the energy of its best screened part.", "The remaining notes are on the crystal's structure and ground state.", "The lowest calculated mixture of competing phases rests on the fitted energy of Ti, with which that metal's compounds are usually off by 0.1 eV for each of its atoms, and seldom by over 0.3. Alloys and other metal-rich compounds of Ti are left out in r²SCAN+U, and one of them might lower the mixture."]}, "run_times": {"this_property": ["Our DFT code, PBEsol+U DFPT permittivity and Born charges with their ground state (20 atoms, 144 k-points, spin-polarised): 9.1 min on 16 vCPUs (AMD EPYC).", "pydefect, image-charge correction: 1 s on 4 vCPUs (AMD EPYC).", "Its runs, timed or not, include those on its reference."]}}